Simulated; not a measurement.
{"formula": "AgTa(PO4)2", "space_group": "C2/m", "property": "lattice thermal conductivity", "of": {"temperature_K": 300}, "method": {"name": "harmonic phonons by finite displacements in r²SCAN", "program": "Our DFT code for the forces and phonopy 4.13 for the interpolation, with our own scripts for the force constants and sums", "known_error": "In our tests of r²SCAN, 11 of 136 crystals with a measured structure had an imaginary mode, and in 7 crystals whose lowest mode was at 20i to 73i cm⁻¹, VASP's lay within 9 cm⁻¹ of it."}, "notes": ["Wavevectors q are in the reciprocal axes of the conventional cell.", "The values leave out spin–orbit coupling.", "The remaining notes are on the crystal's structure and ground state.", "r²SCAN puts Cu's and Ag's filled d levels too high, so such a compound's gap is typically 0.8 to 1.5 eV too narrow, and can close.", "With spin–orbit coupling a gap in r²SCAN is usually too narrow, so it needn't be nearer the real one than the gap without."], "values": {"conductivity_W_per_m_K": null}, "structure": {"cell": {"a": 8.653, "b": 5.262, "c": 8.106, "beta": 99.32}, "sites": [["Ag", "2a", 0, 0, 0], ["Ta", "2c", 0, 0, 0.5], ["P", "4i", 0.3159, 0, 0.2907], ["O", "4i", 0.1984, 0, 0.417], ["O", "4i", 0.239, 0, 0.1135], ["O", "8j", 0.0778, 0.2643, 0.6653]], "relaxed_in": "r²SCAN", "starting_structure": "a calculated one from the Alexandria database"}, "ground_state": {"method": "r²SCAN", "program": "our DFT code", "energy_above_hull_meV_per_atom": 13, "magnetic_order": "none"}, "notes_on_the_results": {"notes": ["No conductivity was calculated, since the Boltzmann equation needs every phonon to be real.", "There are imaginary modes at 2 of the 6 wavevectors that were calculated. The lowest calculated mode is 41i cm⁻¹ at the zone-boundary point q = (1, 0, 0). It has 98% of its kinetic energy on O. O moves furthest. So the crystal would distort at 0 K, unless zero-point motion prevents it. Heat can make such a structure stable, which harmonic phonons can't show."]}, "run_times": {"this_property": ["Our DFT code, r²SCAN single point, 27 runs (12 atoms, 128 k-points): 16 to 29 s each on 4 vCPUs (AMD EPYC), summing to 11 min.", "Our DFT code, r²SCAN single point, 74 runs (24 atoms, 64 k-points): 12 to 19 s each on 16 vCPUs (AMD EPYC), summing to 18 min.", "Our DFT code, r²SCAN DFPT permittivity and Born charges with their ground state (12 atoms, 96 k-points, further k-points of its own for the field's response): 12 s on 16 vCPUs (AMD EPYC).", "phonopy, phonon spectrum and thermal properties from given force constants (12 atoms): 11 s on 4 vCPUs (Intel Xeon).", "phonopy, phonon density of states from given force constants (12 atoms): 4 s on 4 vCPUs (Intel Xeon).", "Together these used 5.7 vCPU-hours."]}}